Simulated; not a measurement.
{"formula": "YAg3S3", "space_group": "R-3", "property": "Bader charges", "method": {"name": "r²SCAN, with Bader's analysis of the density", "program": "our DFT code", "known_error": "In our tests on over 100 crystals, our DFT code's and VASP's mean charges of an element differed by 0.01 e in the median, and by about 0.3 e at most, in perchlorates, where our DFT code's match a calculation with all the electrons."}, "notes": ["A Bader charge is not an oxidation state: in a salt it's usually smaller, and in an alloy it also counts how the atoms share the space.", "Our own script averages the atoms' charges, and gives any maximum of the density on a bond between two like atoms of a non-metal or metalloid to those atoms.", "The remaining notes are on the crystal's structure and ground state.", "r²SCAN puts Cu's and Ag's filled d levels too high, so such a compound's gap is typically 0.6 to 1.1 eV too narrow, and can close."], "caution": "The crystal's structure or ground state is in some doubt; see the notes after the results.", "structure": {"cell": {"a": 7.231, "c": 19.926}, "sites": [["Ag", "18f", 0.0065, 0.2448, 0.1162], ["Y", "6c", 0, 0, 0.3368], ["S", "18f", 0.0065, 0.388, 0.9207]], "relaxed_in": "r²SCAN", "starting_structure": "a calculated one from the Alexandria database"}, "values": {"mean_charges_e": {"Ag": 0.4, "Y": 2.04, "S": -1.08}, "mean_basin_volumes_Å3": {"Ag": 19.8, "Y": 14.4, "S": 25.5}}, "ground_state": {"method": "r²SCAN", "program": "our DFT code", "energy_above_hull_meV_per_atom": 31, "magnetic_order": "none"}, "notes_on_the_results": {"notes": ["The remaining notes are on the crystal's structure and ground state.", "The crystal's relaxation moved far from the starting structure."]}, "run_times": {"this_property": ["Our DFT code, r²SCAN single point with Bader charges (14 atoms, 5×5×5 k-mesh): 22 s on 4 vCPUs (AMD EPYC)."]}}